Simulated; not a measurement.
{"title": "In dissolved in TiSi₂", "series": ["Guests in TiSi₂, between the sites", "Guests in TiSi₂, on the Si site", "Guests in TiSi₂, on the Ti site", "In in silicides, between the sites", "In in silicides, on a metal's site", "In in silicides, on a non-metal's site"], "method": "Plane-wave PAW DFT in our DFT code, in a neutral periodic cell of the ideal crystal, of fixed size, at 0 K, with no zero-point energy or spin–orbit coupling. The learned potential PET-OMat-S 1.0 proposed starting structures, and gives none of the values. r²SCAN relaxed them with quicker settings: a 2×2×2 k-mesh, a smearing of 0.2 eV, coarser grids, larger cores for a host's late metals, and plane waves that fade out around 390 eV. r²SCAN's energies are single points at those structures, on a 6×6×5 mesh (interpolated from a coarser one) with that cutoff at 390 eV and a search for lower electronic and magnetic states, and are extrapolated from a smearing of 0.1 eV to none. PBEsol, RPBE and optB86b-vdW gave single points on the coarse mesh, with spin only where r²SCAN has moments and with those structures stretched to each one's own lattice, and take r²SCAN's correction for the mesh.", "definitions": "A solution energy is that of putting one guest atom in the crystal, and is positive where that costs energy. The guest comes from body-centred tetragonal In. A removed host atom goes to a reservoir at either of two limits. Each is where the host meets that pure element (hexagonal close-packed Ti; diamond-cubic Si) or, if that comes first, where the other element's vacancies cost nothing. Each method has its own limits, which are named as in r²SCAN. These are outer bounds, which ignore antisites, the host's other compounds and any that the guest would form. A relaxation volume is by how much the defect would swell the crystal at a fixed shape (which the bulk modulus also assumes), from the cell's pressure. The strain energy is roughly what that swelling would take off the solution energy, and hasn't been taken off. A route's highest saddle includes the making of any vacancy, and so is its activation energy in equilibrium, along its easiest direction. Routes and sites that aren't listed aren't compared, and may be lower.", "known_errors": "These solution energies haven't been checked against measurements. Interstitials' barriers in compounds haven't been checked against measurements. In compounds, activation energies were on average 51% off the measured ones, and 9 of 10 were too high. That misses our mark for the values. In tests, a final mesh 1.6 times as dense moved 9 solution energies by 0.03 eV on average (0.9% of their size, and 0.06 eV at most). Cells of twice the size moved 15 solution energies by 0.05 eV on average (1.4% of their size, and 0.19 eV at most). VASP in our DFT code's place moved 9 solution energies by 0.01 eV on average (0.3% of their size, and 0.03 eV at most).", "host": {"name": "TiSi₂", "structure": "the C54 phase", "space_group": "Fddd (70)", "r²SCAN lattice constants, Å": [4.779, 8.227, 8.523], "r²SCAN bulk modulus, GPa": 151, "supercell": "96 sites, at least 11.85 Å from their images", "formation energy, eV per atom": {"r²SCAN": -0.53, "PBEsol": -0.67, "RPBE": -0.52, "optB86b-vdW": -0.55}, "r²SCAN mean Bader charges, e": {"Ti": 1.25, "Si": -0.62}, "r²SCAN chemical potentials, in eV from the pure elements'": {"Ti-rich": {"Ti": 0.0, "Si": -0.79}, "Si-rich": {"Ti": -1.59, "Si": 0.0}}}, "sites": {"on the Ti site": {"solution energy, eV": {"against pure Ti": {"r²SCAN": 4.4, "PBEsol": 4.29, "RPBE": 4.25, "optB86b-vdW": 4.24}, "Ti-rich": {"r²SCAN": 4.4, "PBEsol": 4.29, "RPBE": 4.25, "optB86b-vdW": 4.24}, "Si-rich": {"r²SCAN": 2.82, "PBEsol": 2.28, "RPBE": 2.7, "optB86b-vdW": 2.59}}, "agreement": "r²SCAN, PBEsol, RPBE and optB86b-vdW put its value against pure Ti from 4.24 to 4.40 eV, a spread of 4% of r²SCAN's value.", "in r²SCAN": {"guest's nearest atoms' distances, Å": {"Si": [2.73, 2.73, 2.73, 2.73, 2.94, 2.94, 2.94, 2.94, 2.99, 2.99], "Ti": [3.19, 3.19, 3.19, 3.19]}, "guest's Bader charge, e": 0.35, "guest's Bader volume, Å³": 17.0, "guest's moment, μB": 0.0, "relaxation volume, Å³": 10.8, "those distances in the perfect crystal, Å": {"Si": [2.55, 2.55, 2.55, 2.55, 2.74, 2.74, 2.74, 2.74, 2.78, 2.78], "Ti": [3.19, 3.19, 3.19, 3.19]}, "guest's distance from the site, Å": 0.0, "largest move of a host atom, Å": 0.22, "strain energy of the fixed cell, eV": 0.04, "atoms around the guest (x y z from it, Å)": "Si 1.27 0.86 -2.26; Si -1.27 -0.86 -2.26; Si -1.27 0.86 2.26; Si 1.26 -0.86 2.26; Si 2.55 -1.46 -0.06; Si -2.55 1.46 -0.06; Si 2.55 1.46 0.06; Si -2.55 -1.46 0.06; Si 0.00 -2.99 0.00; Si 0.00 2.99 0.00; Ti 1.17 -2.06 -2.13; Ti -1.17 2.06 -2.13; Ti 1.17 2.06 2.13; Ti -1.17 -2.06 2.13"}}, "on the Si site": {"solution energy, eV": {"against pure Si": {"r²SCAN": 1.76, "PBEsol": 1.96, "RPBE": 1.89, "optB86b-vdW": 1.79}, "Ti-rich": {"r²SCAN": 0.97, "PBEsol": 0.96, "RPBE": 1.11, "optB86b-vdW": 0.96}, "Si-rich": {"r²SCAN": 1.76, "PBEsol": 1.96, "RPBE": 1.89, "optB86b-vdW": 1.79}}, "agreement": "r²SCAN, PBEsol, RPBE and optB86b-vdW put its value against pure Si from 1.76 to 1.96 eV, a spread of 11% of r²SCAN's value.", "in r²SCAN": {"guest's nearest atoms' distances, Å": {"Si": [2.65, 2.66, 2.79, 2.81, 2.81, 3.16, 3.16, 3.17, 3.17], "Ti": [2.66, 2.66, 2.81, 2.81, 2.85]}, "guest's Bader charge, e": -0.11, "guest's Bader volume, Å³": 17.1, "guest's moment, μB": 0.0, "relaxation volume, Å³": 11.1, "those distances in the perfect crystal, Å": {"Si": [2.52, 2.52, 2.67, 2.79, 2.79, 3.19, 3.19, 3.19, 3.19], "Ti": [2.55, 2.55, 2.74, 2.74, 2.78]}, "guest's distance from the site, Å": 0.02, "largest move of a host atom, Å": 0.14, "strain energy of the fixed cell, eV": 0.04, "atoms around the guest (x y z from it, Å)": "Si -1.28 0.69 2.22; Si 1.28 0.69 -2.22; Ti 1.25 -0.74 2.23; Ti -1.25 -0.74 -2.23; Si 0.00 2.79 0.00; Si -2.41 -1.44 -0.02; Si 2.41 -1.44 0.02; Ti 2.44 1.39 -0.01; Ti -2.44 1.39 0.01; Ti 0.00 -2.85 0.00; Si -1.18 -2.03 2.12; Si 1.19 -2.03 -2.12; Si -1.18 2.04 -2.12; Si 1.18 2.04 2.12"}}, "added, as an interstitial": {"solution energy, eV": {"r²SCAN": 3.82, "PBEsol": 4.01, "RPBE": 3.93, "optB86b-vdW": 3.85}, "agreement": "r²SCAN, PBEsol, RPBE and optB86b-vdW put it from 3.82 to 4.01 eV, a spread of 5% of r²SCAN's value.", "in r²SCAN": {"form": "The guest is on a site of Si, 0.11 Å from its centre. Empty or shared site: Si (2.6 Å from the guest). An atom of Si (3.2 Å from the guest) lies off the sites, 2.24 Å from an atom of Si. An atom of Si (3.2 Å from the guest) lies off the sites, 2.24 Å from an atom of Si.", "guest's nearest atoms' distances, Å": {"Si": [2.63, 2.63, 2.86, 2.86, 3.16, 3.16, 3.23, 3.23, 3.24, 3.24], "Ti": [2.7, 2.7, 2.8, 2.8, 2.95]}, "guest's Bader charge, e": -0.04, "guest's Bader volume, Å³": 17.5, "guest's moment, μB": 0.0, "relaxation volume, Å³": 28.2, "atoms around the guest (x y z from it, Å)": "Si 1.29 0.56 -2.22; Si -1.29 0.56 2.22; Ti -1.24 -0.91 -2.22; Ti 1.24 -0.91 2.22; Ti 2.52 1.23 0.00; Ti -2.52 1.23 0.00; Si 2.39 -1.57 0.01; Si -2.39 -1.57 -0.01; Ti 0.00 -2.95 0.00; Si -1.38 1.62 -2.34; Si 1.38 1.62 2.34; Si 0.93 3.02 0.63; Si -0.94 3.03 -0.64; Si 1.18 -2.15 -2.12; Si -1.18 -2.15 2.12", "strain energy of the fixed cell, eV": 0.28}}}, "compared": {"Ti-rich": {"lowest of these sites": {"r²SCAN": "Si site", "PBEsol": "Si site", "RPBE": "Si site", "optB86b-vdW": "Si site"}, "each route's highest saddle over the guest on its lowest site, eV": {"as an interstitial": {"r²SCAN": 4.45, "PBEsol": 4.66, "RPBE": 4.31, "optB86b-vdW": 4.39}, "by Si vacancies": {"r²SCAN": 2.11, "PBEsol": 2.47, "RPBE": 2.03, "optB86b-vdW": 2.13}}, "lowest of these routes": {"r²SCAN": "by Si vacancies", "PBEsol": "by Si vacancies", "RPBE": "by Si vacancies", "optB86b-vdW": "by Si vacancies"}}, "Si-rich": {"lowest of these sites": {"r²SCAN": "Si site", "PBEsol": "Si site", "RPBE": "Si site", "optB86b-vdW": "Si site"}, "each route's highest saddle over the guest on its lowest site, eV": {"as an interstitial": {"r²SCAN": 3.66, "PBEsol": 3.65, "RPBE": 3.54, "optB86b-vdW": 3.56}, "by Si vacancies": {"r²SCAN": 2.91, "PBEsol": 3.47, "RPBE": 2.81, "optB86b-vdW": 2.96}}, "lowest of these routes": {"r²SCAN": "by Si vacancies", "PBEsol": "by Si vacancies", "RPBE": "by Si vacancies", "optB86b-vdW": "by Si vacancies"}}}, "run_times": ["r²SCAN relaxation of the perfect supercell, in our DFT code (96 atoms): 31 s on 16 vCPUs (AMD EPYC).", "r²SCAN single points at the full cutoff, on the fine mesh with a search for lower electronic states, and on the coarse mesh, in our DFT code, 6 runs (96 to 97 atoms): 354 to 795 s each on 16 vCPUs (AMD EPYC, AMD EPYC 9755, Intel Xeon, Intel Xeon 6975P-C).", "single points in PBEsol, RPBE, optB86b-vdW, in our DFT code, 4 runs (96 to 97 atoms): 47 to 229 s each on 8 vCPUs (AMD EPYC, Intel Xeon).", "relaxations of a reference crystal or molecule in each functional, in our DFT code, 8 runs (2 to 8 atoms): 5 to 85 s each on 8 vCPUs (AMD EPYC).", "a search for single sites' forms with the learned potential PET-OMat-S 1.0, which only proposes structures, 2 runs (96 atoms): 25 to 29 s each on 4 vCPUs (AMD EPYC).", "r²SCAN relaxations of one site, in our DFT code, 2 runs (96 atoms): 105 to 180 s each on 8 vCPUs (Intel Xeon).", "a search for forms and paths with the learned potential PET-OMat-S 1.0, which only proposes structures, 2 runs (97 atoms): 1,138 to 1,381 s each on 8 vCPUs (AMD EPYC, Intel Xeon).", "a stretch of the search for the lowest path, which is many r²SCAN relaxations and elastic bands, in our DFT code, 4 runs (97 atoms): 1,988 to 3,210 s each on 16 vCPUs (AMD EPYC, Intel Xeon)."]}